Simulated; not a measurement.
{"formula": "KEuPSe4", "space_group": "P2_1/m", "property": "band gap and magnetic moments under pressure", "method": {"name": "r²SCAN+rVV10, from cells of slightly less and more volume with the shape and atoms relaxed, at 0 K", "program": "dft", "known_error": "In our tests of r²SCAN on nine mostly stiff crystals without moments, the gap's dE/d ln V was on average 1.0 eV from the measured one and its dE/dP 7 meV per GPa, though a soft crystal's error per GPa can be many times that, and those tests say nothing of a magnet's slopes."}, "notes": ["The remaining notes are on the crystal's structure and ground state.", "r²SCAN can make the volume of a compound of divalent Eu 5% too small.", "r²SCAN puts europium's filled 4f states too high, so the real gap may be much wider than r²SCAN's.", "r²SCAN+rVV10 can choose the wrong magnetic order, or give one to a crystal that really has none."], "caution": "Some of these results are doubtful; see the notes after them.", "structure": {"cell": {"a": 6.797, "b": 6.902, "c": 8.912, "beta": 107.77}, "sites": [["K", "2e", 0.2266, 0.25, 0.4308], ["Eu", "2e", 0.2715, 0.25, 0.9512], ["P", "2e", 0.702, 0.25, 0.8044], ["Se", "2e", 0.8787, 0.25, 0.0586], ["Se", "2e", 0.9021, 0.25, 0.6514], ["Se", "4f", 0.4938, 0.5042, 0.7583]], "relaxed_in": "r²SCAN+rVV10", "starting_structure": "a measured one from the Crystallography Open Database"}, "values": {"gap_slope_with_pressure_meV_per_GPa": -22.5, "gap_slope_with_log_volume_eV": 0.47, "least_direct_gap_slope_with_log_volume_eV": 0.46, "log_moment_slope_with_log_volume": 0.01, "hydrostatic_bulk_modulus_GPa": 20.7}, "ground_state": {"method": "r²SCAN+rVV10", "program": "dft", "energy_above_hull_meV_per_atom": 13, "band_gap_eV": 0.16, "magnetic_order": "antiferromagnetic", "kind_of_order_is_decided_in_this_method": false}, "notes_on_the_results": {"notes": ["With 1% less and more volume (steps of 0.01 in ln V), and the shape and atoms relaxed, in the same magnetic order, the pressure changes by +0.21 and −0.20 GPa, which is a bulk modulus of 20.7 GPa. Each 1% of volume changes a by 0.33%, b by 0.22% and c by 0.39%, and the angles too.", "The r²SCAN+rVV10 gap changes by −4 meV when squeezed and by +5 meV when stretched, so dE/d ln V is 0.47 eV and dE/dP is −22.5 meV per GPa.", "The gap stays direct, so the least direct gap has nearly the same slope.", "The integral of the spin density's size, which is 1.02 μB per atom, changes by −0.01% when squeezed and by +0.01% when stretched, so d ln m/d ln V is 0.01.", "A slope of under 1 eV in the volume is within the method's error, so even its sign is unsure.", "The remaining notes are on the crystal's structure and ground state.", "The magnetic order is undecided, since the lowest states are too close to rank with confidence."]}, "run_times": {"this_property": ["r²SCAN+rVV10 relaxation in a fixed cell, 11 runs (28 atoms, 60 k-points, spin-polarised): from 41 s (1 step) to 6.5 min (5 steps) on 16 vCPUs, summing to 30 min.", "r²SCAN+rVV10 single point with band energies, 3 runs (28 atoms, 60 k-points, bands at 115 k-points, spin-polarised): 2.4 to 7.3 min each on 16 vCPUs, summing to 13 min.", "Together these used 11 vCPU-hours."]}}